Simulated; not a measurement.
{"subject": "A step of wet etching: the Si–Si bond of SiH(SiH₃)₂–SiH₃, attacked in water by H₂O₂, as an oxidant, with no further water molecules", "context": "The cluster is a free molecule that stands for one site of silicon, with no lattice to hold it. The etchant is met in peroxide baths. Clusters and etchants are crossed systematically, so this needn't be a workable etch, and one step's rate isn't a film's etch rate.", "cluster_smiles": "[SiH3][SiH:1]([SiH3])[SiH3:2]", "etchant_smiles": "[OH:3][OH:4]", "numbered_atoms": "1 is the centre, 2 leaves it, and 3 or an atom like it attacks, and parts from 4. Protons on N, O, S and halogens are free to move, so the names are of the starting forms.", "total_charge": 0, "method": {"search": "A learned potential (OrbMol-v2), with a correction for the solvent that we fitted to DFT, searched at random for the complexes, intermediates and saddles, with protons passing directly or by way of the other molecules. It kept only paths on which the named etchant breaks the named bond, though a water may bind the centre too, and which leave the cluster's other bonds whole. So an attack by another of the molecules, on another bond or on a capping group may be faster. Most of that search ran on a quicker network that we taught to copy the potential, which then refined the lowest. A further search sought only a 1,2-shift, in which the oxidant's O binds one end of the bond, and the other end moves on to it as the oxidant splits. All structures are closed shells, so no path by way of radicals, or of the solid's own electrons and holes, was searched.", "structures_and_vibrations": "B3LYP-D4 in PySCF, in a C-PCM continuum of water with SMD's radii (but at least 2 Å for metals), then converged the lowest candidates, followed each saddle downhill to both its ends by relaxations in short steps, and gave the vibrations, by differences of its forces. Its basis is def2-SVP on H to F, and def2-TZVP on heavier atoms without the main groups' f functions, with diffuse functions on N, chalcogens and halogens. Every structure, vibration and energy here is from DFT or beyond. ", "energies": "Final energies are single points by PySCF, in the def2-TZVPD basis with density fitting, in SMD's continuum of water at 25 °C, with SMD18's radii for Br and I and at least 2 Å for each metal. Elements past Kr have def2's scalar-relativistic core potentials, and there is no other relativity, no spin–orbit coupling and no counterpoise correction. The second continuum is C-PCM, with 1.2 times the van der Waals radii (1.32 Å for H, and at least 2.4 Å for metals) and no surface tensions. The values in a vacuum are on the same structures. There most ions with two or more negative charges don't bind their last electrons, which only the basis holds in. CCSD(T) is a composite estimate of its basis limit in a vacuum, with ωB97M-V's solvation energy added: Hartree–Fock in quadruple zeta, MP2's correlation extrapolated from triple and quadruple zeta (both by PySCF), and Psi4's DLPNO-CCSD(T) less its local MP2 in triple zeta, with its normal cut-offs, but for a tight one on pairs and looser ones on triples. The bases are jun-cc-pV(n+d)Z for H, B to F and Al to Cl, cc-pwCVnZ for the d block, and aug-cc-pwCVnZ less its highest diffuse shell for the heavier p block, with core potentials from Cu on. The d block's outer cores and the heavier p block's d shells are correlated, and other cores are frozen. On 14 small reactions of ours, the local approximation was 0.014 eV (0.6% of their mean size) from canonical CCSD(T) on average, and at most 0.04 eV (3%), and bound every complex a little too weakly.", "charges_and_bond_orders": "Charges, Wiberg's bond orders (both in intrinsic atomic orbitals) and frontier levels are ωB97M-V's in SMD. Atoms are numbered by their lines in that point's own structure, and angles are in degrees.", "free_energies": "A free energy adds to each method's energy the zero-point and thermal terms of a rigid rotor and harmonic oscillator, with Grimme's free-rotor entropy for soft modes, at 1 mol/L. Each state is the lowest arrangement that was found for it, with no symmetry number or entropy of conformers, so values are for one bond. Changes of conformer and of hydrogen bonds, the moves of protons away from an intermediate's centre or within the reactants' and products' complexes, and a metal's uptake of water are all taken to be fast.", "barriers_and_rates": "The barrier is the largest rise in free energy along the path, from the separate reactants, their complex, or any intermediate that is reached before that rise's top. B3LYP-D4, with estimated thermal terms, judges which minima off the path are so reached. But where such a minimum seemed deep enough to raise the barrier, and its way in lay within about 30 kJ/mol of that top, ωB97M-V at 25 °C settles it for all methods. Every method's barrier is along the path that is lowest by ωB97M-V, which needn't be its own lowest. Rates are Eyring's, with no tunnelling or recrossing. The continuum is that of pure water at 25 °C at every temperature, which is a rough stand-in for a hot or concentrated bath, and its own entropy is counted in the energy. Bringing molecules together costs a gas's entropy here, so a barrier from the separate reactants probably grows too fast with temperature, by roughly 15 kJ/mol in 100 K, and these rates give no reliable activation energy."}, "known_errors": "These calculations missed their check against measurements, in every method. On 31 measured rates of molecules in water, ωB97M-V's barriers are 13 kJ/mol (17%) off on average, which is over a hundredfold in rate. It orders 49 of 53 clearly different pairs of molecules' rates rightly, but its differences are about as far off as the measured ones are large. Against 19 etch rates of Si, Ge and their compounds, each taken as one site's barrier, it's 27 kJ/mol (30%) off, and orders only 16 of 21 clear pairs rightly, so it doesn't predict selectivities. Its 22 activation energies are 30 kJ/mol (51%) too low on average. No molecule tested an oxidation, fluoride's attack on Si, or any bond of Si or Ge but Si–O, and nothing tested HfO₂, ZrO₂, a low-k film or any III–V compound but AlN. For Si–Si and Si–H bonds, ωB97M-V's barriers are 4 kJ/mol (5%) off on average against five etch rates of silicon, in baths with no oxidant. In our oxidations by peroxides, ωB97M-V is on average 14 kJ/mol (about 12% of the barrier) above CCSD(T) at 100 highest saddles whose O–O is over 1.7 Å, by up to 49, but on average level with it at 292 shorter ones. So a barrier with a long O–O is probably too high, and its choice between two mechanisms with unlike O–O lengths is unreliable. The products' complex is the lowest oxidised form that was found, which may lie further steps beyond the last saddle. In our own tests, three new searches in place of the one, with an earlier and less thorough way of following them up, moved 102 barriers by 4 kJ/mol (6%) on average, 13 of them by over 10, and by at most 26. Converging and vibrating the structures again in a triple-zeta basis on every atom moved 21 smaller cases' barriers by 1.2 kJ/mol (1.4%) on average, and by at most 4. The forces leave out the grid's response. Adding it, on a finer grid, moved 34 structures' free energies by 0.3 kJ/mol on average (0.4% of a typical barrier), and by at most 3.", "separate_reactants": {"about": "The zero of every level is the cluster alone at 1 mol/L, and the etchant together with its waters at 1 mol/L, each in the continuum.", "cluster": {"centre": "Si2", "centre's_charge": -0.0, "centre's_neighbours": [{"atoms": "Si2–Si4", "group": "SiH₃, which leaves", "length_ang": 2.346, "bond_order": 1.0, "charge": 0.41}, {"atoms": "Si2–Si1", "group": "SiH₃", "length_ang": 2.346, "bond_order": 1.0, "charge": 0.41, "angle_from_the_leaving_atom": 110}, {"atoms": "Si2–Si3", "group": "SiH₃", "length_ang": 2.346, "bond_order": 1.0, "charge": 0.41, "angle_from_the_leaving_atom": 110}, {"atoms": "Si2–H8", "group": "H", "length_ang": 1.491, "bond_order": 0.96, "charge": -0.09, "angle_from_the_leaving_atom": 109}], "highest_filled_eV": -9.767, "lowest_empty_eV": 1.078}, "etchant_with_its_waters": {"molecules": "H₂O₂", "highest_filled_eV": -11.166}}, "mechanism": "oxidation in one step", "lowest_path_found": [{"point": "the reactants' complex", "molecules": "Si₄H₁₀ + H₂O₂", "free_energy_at_25_C_kJ_per_mol": {"ωB97M-V": 24.3, "PBE0-D3(BJ)": 23.0, "r²SCAN-D4": 24.9, "LC-ωPBE-D3(BJ)": 24.7, "CCSD(T)": 25.2, "ωB97M-V in C-PCM": 31.2}, "energy_without_thermal_terms_by_ωB97M-V_kJ_per_mol": -13.9, "centre": "Si2", "centre's_charge": -0.0, "centre's_neighbours": [{"atoms": "Si2–Si4", "group": "SiH₃, which leaves", "length_ang": 2.347, "bond_order": 1.0, "charge": 0.42}, {"atoms": "Si2–Si1", "group": "SiH₃", "length_ang": 2.347, "bond_order": 1.0, "charge": 0.41, "angle_from_the_leaving_atom": 111}, {"atoms": "Si2–Si3", "group": "SiH₃", "length_ang": 2.347, "bond_order": 1.0, "charge": 0.41, "angle_from_the_leaving_atom": 110}, {"atoms": "Si2–H10", "group": "H", "length_ang": 1.491, "bond_order": 0.96, "charge": -0.09, "angle_from_the_leaving_atom": 108}]}, {"point": "saddle 1", "what": "Between the two ends of its descents, Si2–O5 forms, Si4–O5 forms, Si2–Si4 breaks and O5–O6 breaks.", "unstable_mode_per_cm": "142i", "that_mode_mostly_changes": ["Si4–O5", "Si2–O5"], "free_energy_at_25_C_kJ_per_mol": {"ωB97M-V": 159.4, "PBE0-D3(BJ)": 164.8, "r²SCAN-D4": 153.3, "LC-ωPBE-D3(BJ)": 176.1, "CCSD(T)": 170.7, "ωB97M-V in C-PCM": 169.1}, "energy_without_thermal_terms_by_ωB97M-V_kJ_per_mol": 112.0, "centre": "Si2", "centre's_charge": -0.0, "centre's_neighbours": [{"atoms": "Si2–Si4", "group": "SiH₃(O), which leaves", "length_ang": 2.372, "bond_order": 0.92, "charge": 0.5}, {"atoms": "Si2–Si1", "group": "SiH₃", "length_ang": 2.345, "bond_order": 1.0, "charge": 0.4, "angle_from_the_leaving_atom": 106}, {"atoms": "Si2–Si3", "group": "SiH₃", "length_ang": 2.344, "bond_order": 0.99, "charge": 0.41, "angle_from_the_leaving_atom": 120}, {"atoms": "Si2–O5", "group": "O(O)(Si)", "length_ang": 2.737, "bond_order": 0.06, "charge": -0.54, "hydrogen_bonds_accepted": 0, "angle_from_the_leaving_atom": 50}, {"atoms": "Si2–H10", "group": "H", "length_ang": 1.494, "bond_order": 0.94, "charge": -0.11, "angle_from_the_leaving_atom": 107}], "other_changing_bonds": [{"atoms": "Si4–O5", "length_ang": 2.175, "bond_order": 0.22}, {"atoms": "O5–O6", "length_ang": 1.517, "bond_order": 0.87}]}, {"point": "the products' complex", "molecules": "Si₄H₁₀O + H₂O", "free_energy_at_25_C_kJ_per_mol": {"ωB97M-V": -463.9, "PBE0-D3(BJ)": -438.9, "r²SCAN-D4": -451.3, "LC-ωPBE-D3(BJ)": -452.3, "CCSD(T)": -471.3, "ωB97M-V in C-PCM": -463.6}, "energy_without_thermal_terms_by_ωB97M-V_kJ_per_mol": -503.7, "centre": "Si2", "centre's_charge": 0.65, "centre's_neighbours": [{"atoms": "Si2–Si4", "group": "SiH₃(O), which leaves", "length_ang": 3.113, "bond_order": 0, "charge": 1.03}, {"atoms": "Si2–Si1", "group": "SiH₃", "length_ang": 2.35, "bond_order": 0.97, "charge": 0.38}, {"atoms": "Si2–Si3", "group": "SiH₃", "length_ang": 2.35, "bond_order": 0.97, "charge": 0.38}, {"atoms": "Si2–O6", "group": "O(Si)", "length_ang": 1.676, "bond_order": 0.7, "charge": -1.0, "hydrogen_bonds_accepted": 1}, {"atoms": "Si2–H10", "group": "H", "length_ang": 1.49, "bond_order": 0.92, "charge": -0.14}]}], "barrier": {"at_25_C_kJ_per_mol": {"ωB97M-V": 159.4, "PBE0-D3(BJ)": 164.8, "r²SCAN-D4": 153.3, "LC-ωPBE-D3(BJ)": 176.1, "CCSD(T)": 170.7, "ωB97M-V in C-PCM": 169.1}, "range_over_the_methods_kJ_per_mol": 22.8, "that_range_as_percent_of_ωB97M-V's_barrier": 14, "by_ωB97M-V_it_runs": "from the separate reactants to saddle 1", "its_parts_by_ωB97M-V_kJ_per_mol": {"energy_in_a_vacuum": 159.1, "the_continuum": -47.1, "zero_point_energy": 6.1, "thermal_enthalpy": -0.8, "minus_T_times_entropy": 42.2}, "the_same_rise_by_the_structures'_B3LYP-D4_kJ_per_mol": 168.0}, "rates": [{"celsius": 25, "barrier_by_ωB97M-V_kJ_per_mol": 159.4, "log10_of_the_rate_per_second_with_1_mol_per_L_of_etchant": {"ωB97M-V": -15.1, "PBE0-D3(BJ)": -16.1, "r²SCAN-D4": -14.1, "LC-ωPBE-D3(BJ)": -18.1, "CCSD(T)": -17.1, "ωB97M-V in C-PCM": -16.8}, "log10_of_the_dilute_rate_constant_from_the_separate_reactants_by_ωB97M-V_L_per_mol_s": -15.1}, {"celsius": 80, "barrier_by_ωB97M-V_kJ_per_mol": 167.4, "log10_of_the_rate_per_second_with_1_mol_per_L_of_etchant": {"ωB97M-V": -11.9, "PBE0-D3(BJ)": -12.7, "r²SCAN-D4": -11.0, "LC-ωPBE-D3(BJ)": -14.4, "CCSD(T)": -13.6, "ωB97M-V in C-PCM": -13.3}}], "rival_saddles": [{"between_the_same_states_as": "saddle 1", "point": "saddle 2", "what": "Between the two ends of its descents, Si2–O6 forms, Si4–O6 forms, Si2–Si4 breaks, O5–O6 breaks and H18 moves from O6 to O5.", "unstable_mode_per_cm": "553i", "that_mode_mostly_changes": ["O5–O6", "Si4–O6", "Si2–O6"], "free_energy_at_25_C_kJ_per_mol": {"ωB97M-V": 167.0, "PBE0-D3(BJ)": 141.6, "r²SCAN-D4": 98.5, "LC-ωPBE-D3(BJ)": 197.4, "CCSD(T)": 139.6, "ωB97M-V in C-PCM": 166.8}, "energy_without_thermal_terms_by_ωB97M-V_kJ_per_mol": 127.1, "centre": "Si2", "centre's_charge": 0.06, "centre's_neighbours": [{"atoms": "Si2–Si4", "group": "SiH₃(O), which leaves", "length_ang": 2.507, "bond_order": 0.65, "charge": 0.61}, {"atoms": "Si2–Si1", "group": "SiH₃", "length_ang": 2.351, "bond_order": 0.97, "charge": 0.41, "angle_from_the_leaving_atom": 101}, {"atoms": "Si2–Si3", "group": "SiH₃", "length_ang": 2.346, "bond_order": 0.99, "charge": 0.42, "angle_from_the_leaving_atom": 99}, {"atoms": "Si2–O6", "group": "OH(O)(Si)", "length_ang": 2.563, "bond_order": 0.19, "charge": -0.46, "hydrogen_bonds_accepted": 0, "angle_from_the_leaving_atom": 45}, {"atoms": "Si2–H10", "group": "H", "length_ang": 1.486, "bond_order": 0.95, "charge": -0.1, "angle_from_the_leaving_atom": 124}], "other_changing_bonds": [{"atoms": "Si4–O6", "length_ang": 1.958, "bond_order": 0.36}, {"atoms": "O5–O6", "length_ang": 1.769, "bond_order": 0.65}]}], "net_reaction": {"about": "That bond's reaction with the neutral reagent, between separate molecules in the continuum with no explicit water, each at 1 mol/L but for water, which is pure. The path's own products may differ from these, as by taking up water. Against eight measured equilibria, ωB97M-V's net reactions are 28 kJ/mol (109%) too favourable for the four in which HF replaces a borate's OH, and 6 (47%) off on average for the rest.", "smiles": "OO + [SiH3][SiH]([SiH3])[SiH3] >> O + [SiH3]O[SiH]([SiH3])[SiH3]", "free_energy_at_25_C_kJ_per_mol": {"ωB97M-V": -477.9, "PBE0-D3(BJ)": -451.6, "r²SCAN-D4": -464.6, "LC-ωPBE-D3(BJ)": -467.2, "CCSD(T)": -485.8, "ωB97M-V in C-PCM": -480.0}, "energy_without_thermal_terms_by_ωB97M-V_kJ_per_mol": -492.1}, "starts_in_the_search": 20979, "doubts": ["Some of these results are doubtful; see the notes after them."], "series": ["Si–SiH₃, with H or SiH₃ on the centre, in which what changes is the number of SiH₃ groups on the centre", "SiH–SiH₃, with SiH₃ or GeH₃ on the centre, in which what changes is the number of GeH₃ groups on the centre", "MH with three M′H₃ groups, one of which leaves, in which what changes is the elements M and M′", "SiH–SiH₃, with SiH₃ or OSiH₃ on the centre, in which what changes is the number of OSiH₃ groups on the centre", "SiH(SiH₃)₂–SiH₃ with each etchant"], "structures_ang": {"the separate cluster": ["Si -0.854 -2.035 -0.219", "Si -0.554 0.232 0.304", "Si -0.176 1.452 -1.663", "Si 1.281 0.477 1.745", "H 0.366 -2.557 -0.890", "H -1.093 -2.835 1.012", "H -2.010 -2.222 -1.136", "H -1.780 0.748 0.977", "H 1.048 0.942 -2.337", "H 0.017 2.896 -1.365", "H -1.322 1.314 -2.602", "H 1.491 1.907 2.096", "H 1.077 -0.292 3.001", "H 2.510 -0.028 1.078"], "the reactants' complex": ["Si 0.589 -2.230 0.823", "Si -0.258 -1.004 -0.991", "Si 1.363 0.532 -1.711", "Si -2.228 0.115 -0.380", "O 0.305 2.848 1.674", "O 0.630 1.618 2.341", "H -0.436 -3.163 1.362", "H 0.998 -1.298 1.906", "H 1.778 -3.022 0.409", "H -0.575 -1.942 -2.106", "H 2.548 -0.174 -2.265", "H 1.807 1.354 -0.553", "H 0.821 1.442 -2.755", "H -2.816 0.817 -1.552", "H -1.939 1.126 0.671", "H -3.236 -0.838 0.155", "H -0.562 2.650 1.271", "H 1.211 1.170 1.699"], "saddle 1": ["Si -1.625 -0.191 -2.055", "Si -1.054 -0.633 0.176", "Si -1.513 1.288 1.437", "Si 1.149 -1.512 0.143", "O 1.352 0.611 0.571", "O 2.719 1.266 0.521", "H -0.770 0.908 -2.579", "H -1.411 -1.387 -2.916", "H -3.047 0.227 -2.199", "H -1.949 -1.724 0.667", "H -1.051 2.515 0.740", "H -2.984 1.423 1.644", "H -0.885 1.239 2.785", "H 1.896 -1.732 1.410", "H 2.025 -1.206 -1.023", "H 0.764 -2.948 -0.190", "H 3.115 1.022 -0.345", "H 3.266 0.835 1.214"], "the products' complex": ["Si 2.457 -0.629 -0.368", "Si 0.234 -0.144 -0.954", "Si -0.155 2.165 -1.157", "Si -2.063 -1.758 0.391", "O -0.078 0.610 2.719", "O -0.768 -0.731 0.254", "H 2.828 0.088 0.879", "H 3.364 -0.188 -1.461", "H 2.635 -2.089 -0.151", "H -0.116 -0.836 -2.227", "H -1.571 2.431 -1.525", "H 0.133 2.833 0.140", "H 0.733 2.741 -2.201", "H -2.356 -1.901 1.834", "H -3.233 -1.188 -0.317", "H -1.721 -3.074 -0.199", "H -0.336 0.136 1.905", "H 0.012 1.533 2.439"], "saddle 2": ["Si 1.235 0.759 -2.362", "Si -0.074 0.776 -0.410", "Si 1.035 1.659 1.459", "Si -0.003 -1.648 0.221", "O -3.170 -1.675 1.293", "O -1.781 -0.889 0.531", "H 0.707 -0.239 -3.329", "H 2.635 0.404 -2.018", "H 1.214 2.103 -2.999", "H -1.334 1.526 -0.655", "H 2.248 0.848 1.736", "H 1.440 3.067 1.204", "H 0.138 1.617 2.642", "H -0.530 -2.742 -0.628", "H 0.084 -1.964 1.664", "H 1.449 -1.579 -0.201", "H -3.023 -1.259 2.162", "H -2.270 -0.764 -0.309"]}, "notes_on_the_results": {"doubts": ["For saddle 2: Its closed shell is unstable: letting the spins polarise lowers PBE0's energy by 0.01 eV in a small basis, but the energies are the closed shell's.", "By PBE0-D3(BJ), r²SCAN-D4 and CCSD(T), saddle 2 is lower than saddle 1, so their own lowest path would cross that one."]}, "run_times": ["search by a learned potential (OrbMol-v2) plus a model of solvation, 3 runs (14 to 18 atoms): 27 to 1,006 s each on 16 vCPUs (AMD EPYC).", "convergence of saddles, with the descents to their ends, by B3LYP-D4 in C-PCM water, in PySCF, 3 runs (18 atoms): 338 to 464 s each on 8 vCPUs (AMD EPYC, Intel Xeon).", "relaxation of the lowest candidates by B3LYP-D4 in C-PCM water, in PySCF, 2 runs (18 atoms): 187 to 268 s each on 8 vCPUs (AMD EPYC).", "search by a learned potential (OrbMol-v2) plus a model of solvation, 2 runs (18 atoms): 241 to 323 s each on 32 vCPUs (AMD EPYC, Intel Xeon).", "vibrations by B3LYP-D4 in C-PCM water, in PySCF, 6 runs (14 to 18 atoms): 98 to 256 s each on 16 vCPUs (AMD EPYC, Intel Xeon).", "def2-TZVPD single points in PySCF, in four functionals in SMD water, and in ωB97M-V also in C-PCM and a vacuum, 9 runs (3 to 18 atoms): 18 to 335 s each on 4 vCPUs (AMD EPYC, Intel Xeon).", "relaxation of the lowest candidates by B3LYP-D4 in C-PCM water, in PySCF, 4 runs (3 to 15 atoms): 17 to 197 s each on 4 vCPUs (AMD EPYC).", "search by a learned potential (OrbMol-v2) plus a model of solvation, 2 runs (3 to 4 atoms): 10 to 60 s each on 4 vCPUs (AMD EPYC).", "vibrations by B3LYP-D4 in C-PCM water, in PySCF, 2 runs (3 to 4 atoms): 7 to 13 s each on 4 vCPUs (AMD EPYC)."]}